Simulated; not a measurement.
{"formula": "Ca6Rh2Pd", "space_group": "Immm", "property": "plasma frequency and Fermi velocity", "method": {"name": "r²SCAN", "program": "The DFT code and BoltzTraP2 26.3.1", "known_error": "In our tests on 28 metals, its plasma frequencies missed the measured ones by 13% in the median and were mostly too high, most of all in the magnets Fe and FeSn, at 1.7 and 2.6 times the measured."}, "notes": ["BoltzTraP2 interpolated the bands from 512 irreducible k-points. The sums over the Fermi surface are at 300 K, without spin–orbit coupling. The plasma frequency is Drude's, unscreened. All electrons are taken to have one mean free path λ, which isn't calculated. Correlations that make electrons heavier are left out.", "These are the figures of the magnetic order that is given, and can change much with that order."], "caution": "The crystal's structure or ground state is in some doubt; see the notes after the results.", "values": {"plasma_frequency_eV": 2.44, "rms_fermi_velocity_1e5_m_per_s": 3.55, "resistivity_times_mean_free_path_1e-16_ohm_m2": 31.5, "lowest_plasma_frequency_eV": 2.37, "highest_plasma_frequency_eV": 2.47, "resistivity_times_mean_free_path_along_best_axis_1e-16_ohm_m2": 30.5, "resistivity_times_mean_free_path_along_worst_axis_1e-16_ohm_m2": 33.6, "spin_polarisation_of_current_percent": 10}, "structure": {"cell": {"a": 9.515, "b": 9.589, "c": 10.567}, "sites": [["Ca", "8l", 0, 0.3087, 0.2455], ["Ca", "8m", 0.1773, 0, 0.1592], ["Ca", "8n", 0.2804, 0.3251, 0], ["Rh", "4g", 0, 0.1882, 0], ["Rh", "4i", 0, 0, 0.3758], ["Pd", "2b", 0, 0.5, 0.5], ["Pd", "2d", 0.5, 0, 0.5]], "relaxed_in": "r²SCAN", "starting_structure": "a calculated one from the Alexandria database"}, "ground_state": {"method": "r²SCAN", "program": "dft", "energy_above_hull_meV_per_atom": 50, "magnetic_order": "ferromagnetic"}, "notes_on_the_results": {"notes": ["The plasma frequency is 2.47 eV along c, 2.47 along b and 2.37 along a, with a root mean square of 2.44.", "The resistivity times λ is 30.5 × 10⁻¹⁶ Ω m² along c, 30.8 along b and 33.6 along a, with a harmonic mean of 31.5.", "The mean plasma frequency is 1.81 eV for the majority spin and 1.63 eV for the minority spin, which add in squares. In these sums the two spins have 0.28 and 0.21 states per eV and atom, with root-mean-square velocities of 3.48 and 3.64 × 10⁵ m/s. With one relaxation time, the current's spin polarisation is 10%, in favour of the majority spin.", "The remaining notes are on the crystal's structure and ground state.", "DFT often gives a metal weak moments that the real one lacks, so this one's may not be real."]}, "run_times": {"this_property": ["r²SCAN single point with band energies, 8 runs (18 atoms, 192 k-points, spin-polarised): from 61 s (bands at 38 k-points) to 2.0 min (bands at 320 k-points) on 16 vCPUs (AMD EPYC), summing to 12 min.", "BoltzTraP2, band interpolation and Boltzmann transport, 4 runs (18 atoms): from 3 s (14 bands, 216 irreducible k-points) to 5 s (15 bands, 512 irreducible k-points) on 4 vCPUs (AMD EPYC), summing to 17 s.", "Together these used 3.3 vCPU-hours."]}}